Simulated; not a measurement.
{"formula": "HfTi2N3", "space_group": "Immm", "property": "electron–phonon coupling and superconductivity", "method": {"name": "Harmonic phonons and their coupling to the electrons by linear response in r²SCAN, without spin–orbit coupling, and then the isotropic Eliashberg equations, with an assumed μ* of 0.13, the conventional value (arXiv:cond-mat/9604124), which we take at the phonons' root mean square energy", "program": "dft", "known_error": "In our tests on 39 superconductors it gave 0.3 to 5.5 times the measured transition temperature, and typically 1.3 times, on 20 its λ was typically 1.5 times the value inferred from experiment, and a few metals that hardly superconduct, or don't, got transitions of up to 12 K."}, "notes": ["The mesh of phonons stands for a supercell 11 Å wide. The electrons' smearing of 0.4 eV, with which the phonons were calculated, can hide a weak charge-density wave. For the sums over the Fermi surface, the phonons and their coupling were interpolated onto a much denser mesh.", "Our own script gets the gap at 0 K, which is Δ and not 2Δ, from the isotropic transition by Mitrović's fit, the coherence length from that gap, and the penetration depth from λ and the plasma energy, as means over directions for a crystal without defects."], "values": {"electron_phonon_coupling_lambda": 0.81, "lambda_by_the_element_that_moves": {"Hf": 0.2, "Ti": 0.42, "N": 0.18}, "three_lowest_branches_share_of_lambda_percent": 30, "most_strongly_coupled_share_of_the_zone_that_gives_half_of_lambda_percent": 31, "superconducting_temperature_K": 11, "superconducting_temperature_at_other_mu_star_K": {"0.10": 14, "0.16": 8.4}, "superconducting_temperature_anisotropic_K": 11, "superconducting_temperature_by_mcmillans_formula_K": 12, "superconducting_temperature_by_allen_and_dynes_formula_K": 12, "superconducting_gap_meV": 1.8, "gap_spread_percent": 45, "london_penetration_depth_nm": 38, "coherence_length_nm": 46, "sommerfeld_coefficient_with_phonon_enhancement_mJ_per_K2_per_mol_of_formula_units": 10, "states_of_both_spins_at_fermi_level_per_eV_per_atom": 0.4, "plasma_energy_eV": 7.0, "root_mean_square_fermi_speed_1e6_m_per_s": 0.7, "coupling_weighted_logarithmic_mean_phonon_energy_meV": 27, "coupling_weighted_root_mean_square_phonon_energy_meV": 36, "lambda_times_mean_square_phonon_energy_meV2": 1100, "phonon_energy_below_which_half_of_lambda_lies_meV": 25, "highest_phonon_energy_meV": 83}, "structure": {"cell": {"a": 3.077, "b": 4.347, "c": 9.227}, "sites": [["Hf", "2a", 0, 0, 0], ["Ti", "4i", 0, 0, 0.3289], ["N", "2d", 0.5, 0, 0.5], ["N", "4j", 0.5, 0, 0.1704]], "relaxed_in": "r²SCAN", "starting_structure": "a calculated one from the Alexandria database"}, "ground_state": {"method": "r²SCAN", "program": "dft", "energy_above_hull_meV_per_atom": 32, "magnetic_order": "none"}, "notes_on_the_results": {"notes": ["The anisotropic transition temperature is from equations that let the gap vary over the Fermi surface, and follow the density of states away from the Fermi level. At a quarter of that temperature, the middle 90% of the states at the Fermi level have gaps of 1.39 to 2.18 meV, a spread of 45% of their mean.", "With an eighth of the points on the mesh for the Fermi surface, λ comes out within 1%, and the transition 0.1 K lower. The full mesh's density of states is within 3% of the converged one. The phonons' own mesh wasn't refined. At q = (0, 0.5, 0.5) and q = (0.5, 0, 0.5) in the reciprocal axes of the cell that is given, where a distortion would double the primitive cell, the phonons are merely interpolated, so an instability there could be missed."]}, "run_times": {"this_property": ["r²SCAN single point, 2 runs (6 atoms): 8 s (144 k-points) and 12 s (1,536 k-points) on 4 vCPUs (Intel Xeon).", "r²SCAN relaxation (6 atoms, 576 k-points, 4 steps): 10 s on 4 vCPUs (Intel Xeon 6975P-C).", "r²SCAN DFPT electron–phonon coupling with its ground state, Boltzmann resistivity and Eliashberg equations (6 atoms, 864 k-points, 32-point q-mesh, 16,384-point fine k- and q-mesh): 62 min on 60 vCPUs (Intel Xeon).", "Together these used 62 vCPU-hours."]}}